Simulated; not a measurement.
{"material": "amorphous In₇₅Si₁₉Sn₆ oxide", "nominal_atomic_percent": {"In": 28.57, "O": 61.9, "Si": 7.24, "Sn": 2.29}, "how_its_cells_were_made": "The learned potential PET-MAD-S 1.6 cooled 6 melts of about 98 atoms (starting temperature 3100 to 4100 K) at 68 to 90 K/ps, with its pressure corrected to DFT's, to 45% of their starting temperature, and then to 300 K in a few ps. VASP, in r²SCAN+rVV10 without spin, then relaxed each glass's atoms and volume at 0 K. Springs kept the hot anions from pairing. So fast a quench leaves more disorder than a real glass has, and the composition may really crystallise or unmix.", "cell": "Number 3 of 6. One cell's values scatter about the glass's.", "atoms_in_the_cell": {"In": 28, "O": 60, "Si": 7, "Sn": 2}, "structure": {"method": "A learned potential's quench, last relaxed in r²SCAN+rVV10 by our DFT code.", "cubic_cell_side_angstrom": 10.756, "positions_angstrom": {"In": [[1.03, 9.51, 0.85], [3.3, 8.76, 3.47], [0.81, 1.78, 7.57], [9.96, 3.89, 2.85], [9.49, 6.24, 0.7], [10.06, 4.83, 6.44], [5.99, 0.4, 8.05], [5.76, 2.97, 4.95], [8.15, 9.0, 0.37], [8.53, 0.76, 5.08], [9.35, 2.94, 10.07], [1.5, 1.98, 1.36], [6.91, 1.09, 1.87], [3.97, 3.62, 7.4], [4.86, 8.57, 0.29], [2.38, 3.57, 4.53], [2.15, 6.67, 6.18], [3.87, 1.39, 10.19], [1.83, 6.1, 2.42], [9.65, 8.0, 3.27], [4.86, 6.01, 3.79], [6.5, 8.8, 3.2], [4.0, 6.45, 8.96], [0.56, 9.66, 5.85], [10.39, 7.6, 8.72], [7.11, 6.11, 8.6], [3.54, 0.54, 5.86], [8.46, 8.03, 6.14]], "O": [[5.51, 4.15, 0.4], [8.53, 7.28, 9.87], [1.29, 3.61, 2.78], [0.55, 3.16, 10.68], [2.84, 6.75, 4.2], [1.05, 5.04, 5.39], [4.78, 10.32, 3.52], [5.14, 9.88, 6.53], [5.27, 4.93, 8.34], [10.6, 9.98, 3.48], [9.71, 1.77, 3.34], [6.31, 9.74, 1.14], [7.84, 0.71, 7.14], [3.24, 2.9, 0.75], [5.36, 7.84, 4.85], [3.04, 5.24, 10.56], [9.48, 9.39, 7.53], [9.04, 4.2, 4.68], [7.95, 9.48, 4.64], [9.11, 6.36, 7.43], [2.54, 0.45, 2.43], [10.73, 0.61, 1.18], [6.64, 7.78, 7.2], [1.32, 8.13, 7.41], [5.02, 1.85, 6.65], [2.3, 2.34, 6.15], [8.49, 10.57, 2.04], [3.09, 8.08, 10.02], [2.24, 0.17, 10.49], [3.7, 5.0, 2.28], [10.65, 3.67, 8.08], [7.0, 4.37, 6.13], [7.9, 7.62, 2.13], [10.07, 8.35, 1.12], [10.41, 0.79, 6.02], [2.47, 9.71, 5.06], [3.99, 7.51, 7.06], [0.5, 9.25, 9.61], [10.43, 7.87, 5.21], [6.49, 4.67, 3.62], [2.06, 0.06, 7.43], [4.83, 7.7, 2.31], [0.3, 5.97, 9.94], [7.47, 2.24, 0.23], [7.78, 10.29, 9.4], [9.87, 1.14, 8.86], [6.98, 1.62, 3.95], [3.98, 2.02, 3.96], [4.91, 1.26, 1.5], [2.6, 2.73, 8.82], [2.47, 5.33, 7.87], [5.75, 7.12, 9.91], [7.65, 4.13, 9.37], [5.56, 2.25, 9.27], [10.55, 6.04, 2.6], [4.49, 10.32, 9.25], [9.04, 4.25, 1.06], [2.03, 8.12, 1.97], [7.96, 6.59, 4.7], [4.15, 4.45, 5.29]], "Si": [[3.95, 4.34, 0.81], [5.28, 8.26, 6.43], [8.86, 10.75, 8.26], [9.93, 0.36, 2.56], [7.6, 5.04, 4.79], [6.48, 3.28, 10.15], [4.05, 0.84, 2.81]], "Sn": [[2.36, 9.54, 8.88], [1.45, 4.41, 9.39]]}}, "density": {"method": "The volume that VASP's r²SCAN+rVV10 gave after the learned potential's quench.", "known_error": "It was 4% from the measured density (root mean square) in 45 oxide glasses and dense films.", "g_per_cm3": 6.15}, "thermal_conductivity": {"method": "Calculated by the harmonic theory of Allen and Feldman, in r²SCAN+rVV10 without spin, by our plane-wave PAW DFT code. That relaxed the cell's atoms again at its volume, to 0.003 eV/Å, and found its force constants by perturbation theory, at 500 eV and Γ. They were interpolated to 4×4×4 wavevectors, with the long-ranged forces of the Born charges. A mode's diffusivity sums its couplings to the others by the heat flux, and we gave that sum's delta function a Gaussian's standard deviation of 1.1 meV, which is four spacings of the lower half of the modes. The modes have Bose–Einstein statistics, and the structure is frozen at every temperature. Anharmonicity, the long free paths of sound waves, any electrons' heat and a film's interfaces are left out.", "known_error": "It usually reads low, and it failed its check on films. For about 55 bulk oxide glasses at room temperature, it gave a median 0.8 of the measured value, and 0.65 to 1.1 for eight in ten. About a quarter of those were measured as diffusivities, which we multiplied by our own heat capacities. For 19 oxide and nitride films the median was 0.8 too, but that range was 0.5 to 1.6, and it predicted the changes between one laboratory's films no better than assuming none. In–Zn and In–Ga–Zn oxides read 0.45 to 0.75, and no oxide of Hf or Zr could be checked. Other temperatures are nearly unchecked, and the cold values can be much lower still, as Si₃N₄'s was at 100 K.", "at_300_k_w_per_m_k": 0.717, "along_x_y_and_z_at_300_k_w_per_m_k": [0.753, 0.698, 0.7], "by_temperature_w_per_m_k": {"100 K": 0.409, "150 K": 0.535, "200 K": 0.62, "250 K": 0.677, "300 K": 0.717, "400 K": 0.766, "500 K": 0.793, "600 K": 0.809}}, "dielectric_response": {"method": "Perturbation theory in r²SCAN+rVV10 by our DFT code, on a shifted 2×2×2 mesh, with the ions' part from the harmonic modes at Γ. One soft mode can dominate that part in a cell.", "known_error": "These weren't themselves checked against measurements. In 356 oxide cells both constants were a median 2% above those of a method in VASP, whose static constant erred by about 25% against measured oxides. That one was 1.6 to 1.8 times too high for five of nine films with much La or Zr, and only 0.4 to 0.6 of the four highest measured constants, those of Nb₂O₅, SrTa₂O₆, LaLuO₃ and a bismuth borate.", "electronic_dielectric_constant": 4.0, "static_dielectric_constant": 14.9, "mean_born_charges_e": {"In": 3.29, "O": -2.04, "Si": 3.24, "Sn": 3.94}}, "run_times": ["r²SCAN+rVV10 relaxation, perturbation theory with a field and Allen–Feldman sums in our DFT code (97 atoms): 608 s on 16 vCPUs (AMD EPYC)."]}